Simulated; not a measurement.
{"material": "amorphous GaScO₃ on GaN", "family": "amorphous insulators on GaN and silicon carbide", "design": {"channel": "GaN", "host": "Ga", "guest": "Sc", "share": 0.5, "nitrogen": 0}, "what": "band alignment of amorphous GaScO₃ on GaN(0001)", "method": "The line-up is the mean of 10 stacks in r²SCAN, and the insulator's edges are the median of 6 vibrating cells in dielectric-dependent PBE0. All were quenched with the learned potential PET-MAD. The channel's edges are HSE06's, with spin–orbit coupling. The code is our DFT code, but for the channel's lattice and spin–orbit shift and the permittivity, which are VASP's. The interfaces are abrupt, with no interlayer. A stack has a gap if r²SCAN gives it over 0.3 eV at its one k-point. The others are averaged in, and the barriers are unsound if they are the majority. The optical permittivity is from r²SCAN in VASP.", "check_against_measurements": {"summary": "Barriers for holes were compared with 18 photoemission values from three groups, mostly of simple oxides on GaN. A change of insulator within one group's values was 0.63 eV off, against 1.03 eV for predicting no change, but among the metal oxides alone it was hardly better than predicting no change. Barriers for electrons failed the same check (1.6 eV off, no better than no change), and oxynitrides, the interface's own dipole and the other properties are unchecked.", "properties": {"barrier for holes": {"bar": "missed, with an error in a change of 0.63 eV, where 0.5 was allowed and predicting no change gives 1.03", "least_change_taken_as_resolved": "0.65 eV"}}, "failed": {"barrier for electrons": "an error in a change of 1.63 eV, against a bar of 0.50 and 1.60 for predicting no change"}}, "known_limit": "Against 12 measured cases on GaN and SiC, ten of this method's conduction edges were within about 0.8 eV, as often high as low. MgO's was about 3 eV too low, and that of an oxide of Al and Ti 1.5 eV too high. So a change in the barrier for electrons between insulators was no better than predicting none.", "caveats": ["By our own rule, a cell is partly crystallised if its cations' strongest Bragg peak is over half a perfect crystal's. Glassy ones have 0.15 to 0.4 of it, and some lie between.", "The hybrid's gaps of these glasses can miss those of real films by about 2 eV either way. Silica's is 9.9 eV against a measured 8.9 (Afanas'ev and Stesmans, 2000), and MgO's barriers on GaN are 2.3 eV for holes and 0.1 for electrons, against a measured 1.2 and 2.8 (Supardan and colleagues, 2019)."], "against_photoemission": "This very pair wasn't compared. In the check's Ga₂O₃ on GaN, the insulator's conduction edge over the channel's valence edge is 0.38 eV below one group's measured value, and the barrier for holes is within 0.1 eV of one group's measured value. This design may miss by another amount.", "percent_of_stacks_with_a_gap": 100.0, "channel_gap_ev": 3.154, "values": {"electron_barrier_ev": 1.235, "hole_barrier_ev": 1.043, "insulator_gap_ev": 5.432, "density_g_cm3": 4.234, "optical_permittivity": 3.668}, "standard_errors_of_sampling": {"electron_barrier_ev": 0.146, "hole_barrier_ev": 0.157, "insulator_gap_ev": 0.075, "density_g_cm3": 0.047, "optical_permittivity": 0.039}, "partly_crystallised_but_counted_with_the_rest": {"stacks": "0 of 10", "cells_of_the_glass": "0 of 6"}, "definitions": "The barrier for holes is the channel's valence edge less the insulator's, and that for electrons is the insulator's conduction edge less the channel's. By our own rule, the glass's valence edge passes over one filled level for every 20 anions, which in oxides usually puts it 0.2 to 0.7 eV under the highest, and with nitrogen can put it further. Its conduction edge passes over up to as many empty levels that are spread over fewer than ten atoms.", "run_times": ["r²SCAN and HSE06 on the channel's crystal in our DFT code (4 atoms): 11 s on 16 vCPUs (Intel Xeon).", "melt, quench and vibrations of the glass with PET-MAD, 6 runs (115 atoms): 1,742 to 2,979 s each on 4 vCPUs (AMD EPYC, Intel Xeon).", "r²SCAN relaxation of the glass in our DFT code, 6 runs (115 atoms): 110 to 466 s each on 16 vCPUs (AMD EPYC, Intel Xeon).", "levels of the glass in our DFT code, once with HSE06 and twice with dielectric-dependent PBE0, 6 runs (115 atoms): 327 to 579 s each on 16 vCPUs (AMD EPYC).", "melt and quench of the insulator on the channel with PET-MAD, 10 runs (297 atoms): 629 to 1,609 s each on 16 vCPUs (AMD EPYC, Intel Xeon).", "r²SCAN relaxation of the stack in our DFT code, 10 runs (387 atoms): 337 to 1,281 s each on 16 vCPUs (Intel Xeon)."]}